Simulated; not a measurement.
{"formula": "C9H19BN4O5", "space_group": "Cc", "property": "spin–orbit splittings at the band edges", "method": {"name": "r²SCAN with spin–orbit coupling", "program": "dft", "known_error": "In our tests on 11 semiconductors with no atom heavier than tellurium, r²SCAN's split-off energies were typically 5% under the measured ones (in Carrier and Wei, arXiv:cond-mat/0403409), while its gaps are usually too narrow, and its spin splittings have had only one test against measurement (Sakano et al., arXiv:1205.3005)."}, "notes": ["The bands, and so the gap, were made self-consistent with spin–orbit coupling, with no atom moved.", "Coordinates of k are in the reciprocal axes of the conventional cell.", "The remaining notes are on the crystal's structure and ground state.", "In a crystal of molecules, the gap in r²SCAN+rVV10 was typically 35 to 45% narrower than by G₀W₀ in our tests."], "structure": {"cell": {"a": 8.326, "b": 14.86, "c": 9.477, "beta": 97.36}, "sites": [["C", "4a", 0, 0.0568, 0], ["C", "4a", 0.0441, 0.3482, 0.5963], ["C", "4a", 0.0574, 0.3756, 0.4434], ["C", "4a", 0.2082, 0.2164, 0.5699], ["C", "4a", 0.2223, 0.2436, 0.4169], ["C", "4a", 0.2428, 0.1594, 0.3309], ["C", "4a", 0.3361, 0.3562, 0.6534], ["C", "4a", 0.3514, 0.3843, 0.5011], ["C", "4a", 0.4064, 0.0729, 0.8851], ["H", "4a", 0.0119, 0.0362, 0.8918], ["H", "4a", 0.0346, 0.4078, 0.662], ["H", "4a", 0.0647, 0.2417, 0.9344], ["H", "4a", 0.1071, 0.0951, 0.0417], ["H", "4a", 0.1009, 0.1748, 0.5742], ["H", "4a", 0.1503, 0.1101, 0.3485], ["H", "4a", 0.2063, 0.3123, 0.9757], ["H", "4a", 0.1818, 0.2792, 0.7672], ["H", "4a", 0.2164, 0.4598, 0.0347], ["H", "4a", 0.2326, 0.1759, 0.2185], ["H", "4a", 0.3181, 0.1814, 0.6156], ["H", "4a", 0.3025, 0.1178, 0.88], ["H", "4a", 0.3222, 0.4153, 0.7194], ["H", "4a", 0.3621, 0.1307, 0.3648], ["H", "4a", 0.3896, 0.0166, 0.9558], ["H", "4a", 0.4178, 0.0467, 0.7797], ["H", "4a", 0.4411, 0.3166, 0.6965], ["H", "4a", 0.4398, 0.1958, 0.0991], ["H", "4a", 0.489, 0.5027, 0.5654], ["B", "4a", 0.2336, 0.378, 0.2132], ["O", "4a", 0.0885, 0.3197, 0.2163], ["O", "4a", 0.177, 0.2572, 0.9181], ["O", "4a", 0.2164, 0.46, 0.3001], ["O", "4a", 0.2518, 0.3996, 0.0708], ["O", "4a", 0.3804, 0.327, 0.273], ["N", "4a", 0.0733, 0.2927, 0.3602], ["N", "4a", 0.1912, 0.2982, 0.656], ["N", "4a", 0.2024, 0.4346, 0.4448], ["N", "4a", 0.3682, 0.3014, 0.4175]], "relaxed_in": "r²SCAN+rVV10", "starting_structure": "a measured one from the Crystallography Open Database"}, "values": {"r²SCAN_gap_without_the_coupling_eV": 4.68, "r²SCAN_gap_with_the_coupling_eV": 4.68, "valence_top_at": "zone-boundary point k = (0, 1, 0)", "conduction_bottom_at": "near k = (0.08, 0, −0.42)", "valence_spin_splitting_meV": 0, "valence_spin_splitting_coefficient_α_eV_Å": "under 0.05", "conduction_spin_splitting_meV": 0}, "ground_state": {"method": "r²SCAN+rVV10", "program": "dft", "energy_above_hull_meV_per_atom": 266, "magnetic_order": "none"}, "notes_on_the_results": {"notes": ["Without the coupling, neither edge is a threefold level that lies clear of the other bands, so no split-off energy is given.", "Spins at the valence edge: the band's two branches lie within 1 meV of each other. Near the zone-boundary point k = (0, 1, 0) they have no splitting that is linear in k, or one with a coefficient under 0.05 eV Å. The fit gives about 0.005, which is too small to be resolved here.", "Spins at the conduction edge: the band's two branches lie within 1 meV of each other. The edge lies 0.090 Å⁻¹ from the zone-boundary point k = (0, 0, 0.5), where time reversal makes them meet, and 41 meV lower than the band there. That is more than the splitting, so the edge has been moved by something else, and no linear coefficient describes it."]}, "run_times": {"this_property": ["r²SCAN single point, 2 runs (76 atoms): 29 s (3×3×3 k-mesh) and 67 s (81 k-points) on 16 vCPUs (Intel Xeon).", "r²SCAN single point with band energies, 3 runs (76 atoms, 3×3×3 k-mesh): from 28 s (bands at 22 k-points) to 52 s (bands at 15 k-points) on 16 vCPUs (Intel Xeon), summing to 2.1 min.", "r²SCAN+SOC single point with band energies (76 atoms, 3×3×3 k-mesh, with a search for the band edges over many further k-points): 3.8 min on 16 vCPUs (Intel Xeon).", "Together these used 2.0 vCPU-hours."]}}